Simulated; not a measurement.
{"subject": "a clean grain boundary", "material": "Ti (hcp)", "boundary": "(10-15)[1-210] symmetric tilt boundary", "method": "Plane-wave PAW DFT in our DFT code, at 0 K, without vibrations or spin–orbit coupling. The cell is a periodic bicrystal of 60 atoms, with two equivalent boundaries about 13 Å apart. r²SCAN relaxed its atoms (to 0.01 eV/Å, from a shaken start in place of the program's test for saddles) and its third vector, with the other two held at r²SCAN's bulk lattice. The boundary's energy is the bicrystal's excess over the perfect crystal, on the same k-points in the plane. The work of separation is the energy to part one boundary into two faces in the same repeat, so it has no plastic work and no larger reconstruction. The faces are as the cut leaves them, and may keep part of the boundary. r²SCAN relaxed the faces on a coarser mesh, and their energy is on the bicrystal's. The values in PBEsol and RPBE are single points on r²SCAN's structures, scaled evenly to each method's own bulk volume. The bicrystal's mesh has 88 k-points, a Gaussian smearing of 0.15 eV is extrapolated to none, and the smooth cutoff's middle is 450 eV in r²SCAN, 450 eV in PBEsol and 450 eV in RPBE. The search for lower electronic states was on for these energies.", "search": "Potentials only proposed the structures. 938 trials, many with annealing, varied the grains' slide and the boundary's number of atoms, in repeats of up to 2 coincidence cells. Most ran on the learned potential NEP89, and the learned potential PET-MAD ranked the best. The first two searches, which were independent, ended on the same energy. r²SCAN relaxed 4 candidates, and this is the lowest that ended soundly, or the simplest within 0.003 J/m² plus 0.7% of it. The cut is the weakest that the potential found among 49 flat and wavy ones, with the two weakest compared in r²SCAN.", "lab_check": "This sort missed its lab check, of clean boundaries in metals. The median of three of our higher-energy boundaries stood for a polycrystal. The energies were measured hot, and ours are at 0 K. Works of separation are unchecked.", "our_tests": "These are of samples from all our crystals. Of 62 boundaries searched again, about three times as long and from other seeds, 4 fell by 3 to 5% in energy and no other by over 1%. In 30, grains 1.7 times as thick changed the energy by 1.3% on average (at most 6.5%), and the excess volume by 0.03 Å (10% of its mean). Relaxing 13 again, with no symmetry and the program's own tolerances and test for saddles, left 12 within 0.5%, while one grain of the other transformed. On six, VASP's r²SCAN was within 3% of our DFT code's in the work of separation, and in the energy within 4%, or 0.003 J/m² for a twin of 0.02.", "doubts": ["In our r²SCAN single points the ω phase lies about 15 meV an atom below hcp, so an ω-like core would be favoured.", "Some of these results are doubtful; see the notes after them."], "geometry": {"relation": "The upper grain is the lower one turned by 180° about the boundary's normal.", "disorientation_deg": 40, "lower_grain's_directions": {"x": "[1-210]", "y": "[50-5-2]"}, "r²SCAN_lattice_constants_A": [2.936, 2.936, 4.638], "in_series": ["symmetric tilt about [1-210], at 40° (the tilt angle, which is 0° on (0001))"]}, "boundary_energy_J_m2": {"r²SCAN": 0.903, "PBEsol": 0.823, "RPBE": 0.833}, "work_of_separation_J_m2": {"r²SCAN": 3.39, "PBEsol": 3.7, "RPBE": 2.97}, "agreement": "The methods agree on the sign of the boundary's energy, and span 9% of r²SCAN's value. The methods agree on the sign of the work of separation, and span 22% of r²SCAN's value.", "r²SCAN_plain_faces": {"about": "r²SCAN relaxed the perfect crystal's slab, 14 Å thick or more and in its smallest repeat, at the flat cut on this plane that the potential found weakest. Where the grains' planes differ, it's the mean of their two slabs. The work to those faces is the work of that cleaving less the boundary's energy.", "work_of_cleaving_the_perfect_crystal_J_m2": 4.28, "work_of_separation_to_those_faces_J_m2": 3.38}, "r²SCAN_form": {"about": "A bond joins atoms within 3.52 Å. An atom is disturbed if its nearest shells, of twelve or more atoms, lie, as a root mean square, over a tenth of the shortest bond from their places in either grain. A hole's radius is the distance from its middle to the nearest nucleus. Counts are for one boundary.", "excess_volume_A3_per_A2": 0.0, "repeat_in_coincidence_cells": 1, "repeat's_area_A2": 39.7, "the_boundary's_plane_is": "a glide plane", "disturbed_atoms_per_nm2": 30.2, "net_bonds_missing_per_nm2": 2.5, "bonds_cut_in_separation_per_nm2": 45.3, "shortest_distances_A": {"bicrystal": {"Ti–Ti": 2.49}, "bulk": {"Ti–Ti": 2.87}}, "roomiest_hole's_radius_A": {"bicrystal": 2.06, "bulk": 2.05}}, "r²SCAN_sites": {"about": "The 12 most disturbed of the boundary's unlike sites, and then the bulk's.", "columns": ["element", "height_over_the_boundary_A", "in_each_repeat", "bonds", "shortest_bond_A", "mean_bond_A", "voronoi_volume_A3", "moment_muB"], "rows": [["Ti", 1.19, 2, 11, 2.49, 2.8, 15.6, -0.14], ["Ti", 1.33, 2, 13, 2.69, 3.03, 18.7, 0.45], ["Ti", 1.03, 2, 11, 2.49, 2.88, 17.3, -0.21], ["Ti", 0.03, 2, 12, 2.69, 2.93, 17.3, 0.19], ["Ti", 1.75, 2, 12, 2.78, 2.93, 17.7, -0.17], ["Ti", 2.47, 2, 12, 2.73, 2.95, 17.9, -0.09], ["Ti", 3.54, 2, 12, 2.55, 2.92, 17.4, -0.07], ["Ti", 2.86, 2, 12, 2.73, 2.88, 16.7, 0.03], ["Ti", 3.43, 2, 12, 2.73, 2.9, 17.1, 0.03], ["Ti", 4.39, 2, 12, 2.82, 2.92, 17.5, 0.02], ["Ti", 5.26, 2, 12, 2.7, 2.9, 17.2, -0.03], ["Ti", 4.28, 2, 12, 2.73, 2.91, 17.3, 0.04], ["Ti", "bulk", null, 12, 2.87, 2.9, 17.3, 0.0]]}, "r²SCAN_other_forms": [{"repeat_in_coincidence_cells": 1, "boundary_energy_J_m2": 0.896, "excess_volume_A3_per_A2": 0.01}, {"repeat_in_coincidence_cells": 1, "boundary_energy_J_m2": 0.901, "excess_volume_A3_per_A2": 0.01}], "r²SCAN_structure": {"about": "The relaxed bicrystal, in Cartesian Å. One boundary lies at z = 13.08, and the other at about 0.", "cell": [[2.936, 0.0, 0.0], [-1.468, 13.532, 0.0], [0.0, 0.0, 26.151]], "atoms": ["Ti -0.64 9.19 0.03", "Ti 0.17 11.92 1.03", "Ti 0.35 4.48 1.19", "Ti 1.67 6.92 1.33", "Ti 0.19 0.65 1.75", "Ti 0.59 9.36 2.47", "Ti 1.80 2.89 2.86", "Ti -1.11 11.75 3.43", "Ti 0.38 5.47 3.54", "Ti 1.75 0.56 4.28", "Ti 1.93 7.78 4.39", "Ti 0.34 2.96 5.26", "Ti 0.36 10.14 5.27", "Ti 1.84 5.43 5.96", "Ti -1.15 12.52 6.19", "Ti 0.42 7.77 6.89", "Ti 1.83 1.34 7.11", "Ti -1.09 10.16 7.80", "Ti 0.40 3.81 7.82", "Ti 0.27 12.51 8.69", "Ti 1.91 6.21 8.79", "Ti 0.35 1.30 9.53", "Ti 0.37 8.55 9.64", "Ti 1.87 3.87 10.22", "Ti 1.62 10.94 10.61", "Ti 0.54 6.12 11.32", "Ti 0.53 13.37 11.74", "Ti 0.39 2.28 11.89", "Ti -0.90 8.38 12.05", "Ti -0.09 11.11 13.05", "Ti 2.11 4.34 13.10", "Ti 1.30 1.62 14.10", "Ti 1.12 9.05 14.26", "Ti -0.20 6.61 14.41", "Ti 1.27 12.88 14.83", "Ti 0.88 4.18 15.54", "Ti -0.33 10.64 15.94", "Ti 2.57 1.78 16.51", "Ti 1.09 8.06 16.62", "Ti -0.29 12.97 17.36", "Ti -0.46 5.75 17.46", "Ti 1.13 10.57 18.33", "Ti 1.11 3.39 18.35", "Ti -0.37 8.10 19.04", "Ti 2.62 1.01 19.26", "Ti 1.05 5.76 19.96", "Ti -0.36 12.19 20.19", "Ti 2.56 3.38 20.88", "Ti 1.07 9.72 20.89", "Ti 1.20 1.02 21.76", "Ti -0.45 7.33 21.87", "Ti 1.11 12.23 22.61", "Ti 1.10 4.98 22.72", "Ti -0.40 9.66 23.29", "Ti -0.15 2.59 23.68", "Ti 0.93 7.41 24.40", "Ti 0.93 0.16 24.82", "Ti 1.08 11.25 24.96", "Ti 2.37 5.15 25.12", "Ti 1.56 2.42 26.12"]}, "notes_on_the_results": {"doubts": ["With all its atoms free, the cleaved cell's thin grains or its second boundary changed, and r²SCAN's work of separation was 3.31 J/m². So the half of it around that boundary was held, which can leave the work a few per cent high.", "On the final mesh the cleaved cell has a force of 0.2 eV/Å left, counting its held atoms.", "In r²SCAN the bicrystal is spin-polarised.", "In r²SCAN, PBEsol and RPBE the cleaved cell is spin-polarised."]}, "run_times": ["search for the boundary's low forms, on the learned potential NEP89 (in LAMMPS) and the learned potential PET-MAD, 2 runs: 427 to 473 s each on 16 vCPUs (AMD EPYC).", "r²SCAN relaxation of the bulk, in our DFT code (2 atoms): 21 s on 16 vCPUs (AMD EPYC).", "r²SCAN relaxation of one form of the boundary, with single points of it and of the perfect crystal, in our DFT code, 4 runs (58 to 62 atoms): 291 to 1,143 s each on 16 vCPUs (Intel Xeon, Intel Xeon 6975P-C).", "r²SCAN single points of the bicrystal and the perfect crystal, in our DFT code (60 atoms): 5,929 s on 16 vCPUs (Intel Xeon).", "search for the weakest cut, on the learned potential PET-MAD, 2 runs (60 atoms): 52 s each on 16 vCPUs (AMD EPYC).", "r²SCAN relaxation and single point of the cleaved cell, in our DFT code, 2 runs (60 atoms): 26,878 to 27,868 s each on 16 vCPUs (Intel Xeon).", "r²SCAN relaxation and single point of the cleaved cell, in our DFT code, 3 runs (34 to 60 atoms): 127 to 604 s each on one H100.", "PBEsol relaxation of the bulk, in our DFT code (2 atoms): 16 s on 16 vCPUs (AMD EPYC).", "PBEsol single points of the bicrystal and the perfect crystal, in our DFT code (60 atoms): 26 s on one H100.", "PBEsol single point of the cleaved cell, in our DFT code (60 atoms): 74 s on one H100.", "RPBE relaxation of the bulk, in our DFT code (2 atoms): 20 s on 16 vCPUs (AMD EPYC).", "RPBE single points of the bicrystal and the perfect crystal, in our DFT code (60 atoms): 26 s on one H100.", "RPBE single point of the cleaved cell, in our DFT code (60 atoms): 97 s on one H100.", "r²SCAN single points of the bicrystal and the perfect crystal, in our DFT code, 2 runs (58 to 62 atoms): 100 to 168 s each on one H100.", "search for the perfect crystal's weakest flat cut, on the learned potential PET-MAD (34 atoms): 35 s on 8 vCPUs (AMD EPYC)."]}